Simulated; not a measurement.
{"material": "ScIr₂ on ZnTe(001)", "family": "metallic compounds on III–V and II–VI semiconductors", "design": {"semiconductor": "ZnTe", "face": "(001)", "contact": "ScIr2"}, "name": "ScIr₂ on ZnTe(001)", "semiconductor": "ZnTe", "semiconductor_face": "(001)", "contact": "ScIr2", "contact_structure": "relaxed from COD 2310175", "contact_space_group": "Fd-3m", "spin": "none, so any magnetic order is left out", "terminating_element": null, "segregated_element": null, "method": "Periodic cells of alternating semiconductor and contact, each with two interfaces and its own orientation of the contact, which takes the strain. The learned potential PET-MAD chose each cell's endings and arrangement. Our DFT code then relaxed all but the semiconductor's middle in r²SCAN (PAW, 480 eV). A barrier joins r²SCAN's Fermi level to the bulk's HSE06 band edges through the electrostatic potential in that middle, with spin–orbit coupling in the valence edge. It and the interface energy are means of the cell's two interfaces. The interface energy is against the bulk semiconductor and the strained contact, whose strain energy is the learned potential's, at the chemical potentials given, which are in the middle of any range that is left free, and against the pure element for any added atoms. That with no reservoir has each cell at the potentials that favour it least, of those that the two crystals allow. A relaxation has settled once its forces are under 0.12 eV/Å and the next step promises under 0.03 eV, or once they are under 0.35 eV/Å and two steps have gained under 0.03 eV.", "check_against_measurements": {"summary": "This method failed its comparison with measurements on such contacts. Against 47 published barriers of cleanly laid contacts on III–V crystals, nearly all pure metals and two on an antimony-covered face, it was 0.30 eV off (root mean square), and 0.19 eV too low on average. The difference between two contacts on one crystal was 0.22 eV off, which is worse than the 0.17 eV of predicting none, though the difference between two semiconductors under one metal did beat that. These compounds, the ordered alloys and interface energies are unchecked. So these values are this method's, and aren't known to be a real contact's.", "properties": {}}, "notes": ["every interface is clean and at 0 K; the search lets the outer 3 to 4 Å of each crystal mix, which for a reactive metal can take up most or all of the contact, as that may be only 11 Å thick", "the search is short and can miss the lowest arrangement, and the barriers have no image lowering or band bending", "the k-mesh is shifted to leave out the zone's centre, so states at a band's very edge aren't sampled; a negative barrier means that the Fermi level lies in the band, and its size is rough", "VASP supplied the band edges' small steps from the k-mesh to the true extrema, and the spin–orbit shift", "the comparison with measurements above has no II–VI crystal; in a separate one, electron barriers on ZnS, ZnTe and CdTe were nearly 0.4 eV too low"], "caution": "Some of these results are doubtful; see the notes after them.", "electron_barrier_eV": 1.26, "hole_barrier_eV": 0.7, "hse06_band_gap_eV": 1.96, "interface_energy_J_per_m2": 0.44, "interface_energy_with_no_reservoir_J_per_m2": 1.39, "values_are": "means over the cells", "cells_without_a_result": 0, "barrier_standard_error_eV": 0.16, "barrier_standard_error_is": "from the difference between a cell's two interfaces", "chemical_potentials_against_the_elements_eV": {"Zn": -0.57, "Te": -0.57, "Sc": -1.24, "Ir": -0.62}, "cells": [{"contact_face": "(111)", "contact_strains_percent": [-0.3, -4.0], "area_angstrom2": 112.2, "formula": "Ir64Sc41Te54Zn47", "electron_barrier_eV": 1.12, "hole_barrier_eV": 0.83, "interface_energy_J_per_m2": 0.39, "k_mesh": [4, 2, 1], "largest_force_eV_per_angstrom": 0.095, "relaxation_settled": true, "thickest_mixed_layer_angstrom": 0.6, "contact_atoms": 105, "contact_atoms_over_3.6_angstrom_from_the_semiconductors": 73, "structure_from_the_learned_potential": {"lattice_angstrom": [[-8.647, 0.0, 0.0], [-4.324, -12.971, 0.0], [1.799, 5.613, 41.567]], "species": ["Ir", "Ir", "Ir", "Ir", "Ir", "Ir", "Ir", "Ir", "Ir", "Ir", "Ir", "Ir", "Ir", "Ir", "Ir", "Sc", "Sc", "Sc", "Sc", "Sc", "Ir", "Ir", "Ir", "Ir", "Sc", "Sc", "Sc", "Sc", "Sc", "Te", "Te", "Te", "Te", "Te", "Zn", "Zn", "Zn", "Te", "Zn", "Zn", "Zn", "Te", "Te", "Te", "Te", "Te", "Te", "Zn", "Zn", "Zn", "Zn", "Zn", "Zn", "Te", "Te", "Te", "Te", "Te", "Te", "Zn", "Zn", "Zn", "Zn", "Zn", "Zn", "Te", "Te", "Te", "Te", "Te", "Te", "Zn", "Zn", "Zn", "Zn", "Zn", "Zn", "Te", "Te", "Te", "Te", "Te", "Te", "Zn", "Zn", "Zn", "Zn", "Zn", "Zn", "Te", "Te", "Te", "Te", "Te", "Te", "Zn", "Zn", "Zn", "Zn", "Zn", "Zn", "Te", "Te", "Te", "Te", "Te", "Te", "Zn", "Zn", "Zn", "Zn", "Zn", "Zn", "Te", "Te", "Te", "Te", "Te", "Te", "Zn", "Zn", "Zn", "Zn", "Sc", "Zn", "Te", "Te", "Te", "Te", "Te", "Te", "Sc", "Sc", "Sc", "Sc", "Sc", "Ir", "Ir", "Ir", "Ir", "Ir", "Sc", "Sc", "Sc", "Sc", "Sc", "Ir", "Ir", "Ir", "Ir", "Ir", "Ir", "Ir", "Ir", "Ir", "Ir", "Ir", "Ir", "Ir", "Ir", "Ir", "Sc", "Sc", "Sc", "Sc", "Sc", "Ir", "Ir", "Ir", "Ir", "Ir", "Sc", "Sc", "Sc", "Sc", "Sc", "Ir", "Ir", "Ir", "Ir", "Ir", "Ir", "Ir", "Ir", "Ir", "Ir", "Ir", "Ir", "Ir", "Ir", "Ir", "Sc", "Sc", "Sc", "Sc", "Sc", "Ir", "Ir", "Ir", "Ir", "Ir", "Sc", "Sc", "Sc", "Sc", "Sc"], "cartesian_positions_angstrom": [[-5.979, -6.09, -17.341], [-5.799, -8.624, -17.258], [-10.186, -6.0, -17.188], [-1.535, -0.774, -17.184], [-10.082, -11.2, -17.166], [-5.874, -3.432, -17.172], [-10.341, -8.63, -17.126], [-1.572, -3.451, -17.156], [-5.931, -0.844, -17.142], [-6.012, -11.204, -16.736], [-12.376, -12.314, -16.901], [-3.726, -2.093, -16.834], [-3.781, -7.164, -16.763], [-8.053, -9.661, -16.808], [-8.016, -4.718, -16.716], [-8.074, -2.021, -15.963], [-7.983, -7.206, -15.687], [-3.803, -4.629, -15.649], [-3.748, -9.845, -15.612], [-8.054, -12.557, -15.556], [-5.438, -2.118, -14.822], [-9.742, -9.808, -14.797], [-9.809, -4.751, -14.741], [-5.225, -12.804, -14.669], [-2.225, -2.215, -14.664], [-10.858, -7.246, -14.612], [-10.992, -12.434, -14.596], [-6.756, -9.931, -14.485], [-6.868, -4.408, -14.381], [-5.143, -7.011, -14.208], [-7.902, -1.758, -13.166], [-8.587, -6.322, -12.874], [-4.536, -10.868, -12.846], [-8.735, -11.29, -12.779], [-2.414, -4.294, -12.638], [-2.319, -0.235, -12.6], [-10.835, -9.451, -12.571], [-4.21, -2.279, -12.516], [-6.516, -10.723, -10.94], [-10.238, -6.501, -10.764], [-6.262, -2.07, -10.663], [-6.454, -4.5, -10.042], [-6.539, -8.361, -10.051], [-10.838, -8.822, -9.983], [-2.112, -4.169, -9.929], [-2.14, -0.1, -9.888], [-10.811, -12.674, -9.881], [-4.377, -4.345, -8.428], [-4.465, -8.639, -8.449], [-8.552, -8.683, -8.414], [-8.493, -4.32, -8.402], [-8.694, -12.97, -8.376], [-8.57, 0.001, -8.356], [-8.662, -6.5, -6.896], [-8.644, -2.172, -6.874], [-4.311, -6.496, -6.897], [-4.323, -2.18, -6.885], [-8.632, -10.804, -6.865], [-4.34, -10.778, -6.884], [-6.486, -10.809, -5.35], [-6.486, -6.486, -5.35], [-10.809, -10.809, -5.35], [-2.162, -6.486, -5.35], [-2.162, -2.162, -5.35], [-6.486, -2.162, -5.35], [-6.486, -8.647, -3.822], [-6.486, -4.324, -3.822], [-10.809, -8.647, -3.822], [-2.162, -4.324, -3.822], [-2.162, 0.0, -3.822], [-6.486, 0.0, -3.822], [-4.324, -12.971, -2.293], [-4.324, -8.647, -2.293], [-8.647, -12.971, -2.293], [-8.647, -8.647, -2.293], [-8.647, -4.324, -2.293], [-4.324, -4.324, -2.293], [-4.324, -10.809, -0.764], [-4.324, -6.486, -0.764], [-8.647, -10.809, -0.764], [-8.647, -6.486, -0.764], [-8.647, -2.162, -0.764], [-4.324, -2.162, -0.764], [-6.486, -2.162, 0.764], [-10.809, -10.809, 0.764], [-2.162, -2.162, 0.764], [-6.486, -10.809, 0.764], [-6.486, -6.486, 0.764], [-2.162, -6.486, 0.764], [-6.486, 0.0, 2.293], [-10.809, -8.647, 2.293], [-2.162, 0.0, 2.293], [-6.486, -8.647, 2.293], [-6.486, -4.324, 2.293], [-2.162, -4.324, 2.293], [-4.324, -4.324, 3.822], [-8.647, -12.971, 3.822], [-8.647, -4.324, 3.822], [-4.324, -12.971, 3.822], [-4.324, -8.647, 3.822], [-8.647, -8.647, 3.822], [-4.324, -2.162, 5.35], [-8.647, -10.809, 5.35], [-8.647, -2.162, 5.35], [-4.324, -10.809, 5.35], [-4.324, -6.486, 5.35], [-8.647, -6.486, 5.35], [-10.792, -6.509, 6.921], [-2.148, -2.261, 6.861], [-6.505, -6.528, 6.865], [-6.492, -2.116, 6.825], [-10.804, -10.672, 6.881], [-6.491, -10.819, 6.871], [-2.477, -4.336, 8.381], [-6.525, -4.296, 8.331], [-10.5, -8.638, 8.492], [-6.442, 0.039, 8.374], [-6.381, -13.0, 8.39], [-6.553, -8.699, 8.525], [-4.167, -8.493, 9.49], [-8.875, -4.221, 9.497], [-4.251, -0.194, 9.774], [-12.875, -12.885, 9.914], [-6.311, -4.279, 11.159], [-7.202, -8.828, 11.143], [-4.344, -6.436, 11.16], [-4.133, -2.386, 11.247], [-4.266, -10.745, 11.531], [-8.563, -2.159, 11.573], [-8.712, -6.03, 11.584], [-8.78, -11.254, 11.726], [-10.614, -9.444, 13.205], [-1.987, -4.261, 13.236], [-6.34, -12.23, 13.272], [-6.306, -6.919, 13.308], [-6.209, -1.675, 13.368], [-7.646, -4.264, 13.494], [-7.766, -9.373, 13.494], [-12.164, -12.306, 13.619], [-3.557, -6.846, 13.606], [-3.514, -1.768, 13.702], [-4.862, -9.513, 14.302], [-9.143, -6.92, 14.4], [-4.836, -4.331, 14.449], [-9.104, -1.74, 14.495], [-9.144, -12.097, 14.484], [-6.884, -10.828, 15.583], [-11.29, -10.779, 15.557], [-6.887, -3.009, 15.693], [-2.555, -5.608, 15.673], [-6.921, -5.638, 15.66], [-11.238, -8.221, 15.611], [-2.583, -0.427, 15.742], [-2.556, -3.036, 15.734], [-6.883, -0.429, 15.85], [-6.914, -8.221, 15.729], [-9.055, -9.567, 15.968], [-9.024, -4.32, 16.061], [-4.709, -6.905, 16.064], [-4.694, -1.756, 16.159], [-4.715, -12.134, 16.095], [-9.15, -6.929, 17.484], [-4.807, -4.358, 17.562], [-9.133, -1.772, 17.566], [-9.151, -12.119, 17.536], [-4.822, -9.52, 17.455], [-6.429, -12.029, 17.981], [-10.745, -9.51, 17.907], [-6.431, -6.885, 17.976], [-2.086, -4.347, 18.0], [-6.408, -1.856, 18.071], [-7.736, -9.527, 18.522], [-3.408, -6.95, 18.563], [-7.72, -4.361, 18.592], [-3.415, -1.758, 18.613], [-12.07, -12.135, 18.573], [-1.227, -0.482, 20.0], [-9.872, -10.853, 19.968], [-5.55, -8.28, 19.99], [-9.821, -5.667, 20.036], [-5.533, -3.084, 20.221], [-5.511, -10.84, 20.126], [-9.815, -8.232, 20.043], [-5.498, -5.65, 20.09], [-1.189, -3.051, 20.107], [-5.536, -0.449, 20.091], [-7.682, -12.114, 20.383], [-3.346, -9.494, 20.309], [-7.639, -6.932, 20.408], [-3.323, -4.364, 20.417], [-7.68, -1.744, 20.461], [-7.72, -9.508, 21.747], [-3.414, -6.934, 21.776], [-7.698, -4.373, 21.794], [-3.427, -1.742, 21.733], [-12.084, -12.109, 21.742], [-0.767, -1.692, 22.38], [-9.391, -12.006, 22.322], [-4.981, -9.482, 22.344], [-9.317, -6.916, 22.346], [-4.929, -4.528, 22.459], [-6.326, -12.079, 22.809], [-10.651, -9.504, 22.664], [-6.29, -6.936, 22.886], [-1.964, -4.335, 22.845], [-6.368, -1.734, 22.839]]}, "structure_relaxed_in_r2scan": {"lattice_angstrom": [[-8.647, 0.0, 0.0], [-4.324, -12.971, 0.0], [1.881, 5.497, 41.709]], "species": ["Ir", "Ir", "Ir", "Ir", "Ir", "Ir", "Ir", "Ir", "Ir", "Ir", "Ir", "Ir", "Ir", "Ir", "Ir", "Sc", "Sc", "Sc", "Sc", "Sc", "Ir", "Ir", "Ir", "Ir", "Sc", "Sc", "Sc", "Sc", "Sc", "Te", "Te", "Te", "Te", "Te", "Zn", "Zn", "Zn", "Te", "Zn", "Zn", "Zn", "Te", "Te", "Te", "Te", "Te", "Te", "Zn", "Zn", "Zn", "Zn", "Zn", "Zn", "Te", "Te", "Te", "Te", "Te", "Te", "Zn", "Zn", "Zn", "Zn", "Zn", "Zn", "Te", "Te", "Te", "Te", "Te", "Te", "Zn", "Zn", "Zn", "Zn", "Zn", "Zn", "Te", "Te", "Te", "Te", "Te", "Te", "Zn", "Zn", "Zn", "Zn", "Zn", "Zn", "Te", "Te", "Te", "Te", "Te", "Te", "Zn", "Zn", "Zn", "Zn", "Zn", "Zn", "Te", "Te", "Te", "Te", "Te", "Te", "Zn", "Zn", "Zn", "Zn", "Zn", "Zn", "Te", "Te", "Te", "Te", "Te", "Te", "Zn", "Zn", "Zn", "Zn", "Sc", "Zn", "Te", "Te", "Te", "Te", "Te", "Te", "Sc", "Sc", "Sc", "Sc", "Sc", "Ir", "Ir", "Ir", "Ir", "Ir", "Sc", "Sc", "Sc", "Sc", "Sc", "Ir", "Ir", "Ir", "Ir", "Ir", "Ir", "Ir", "Ir", "Ir", "Ir", "Ir", "Ir", "Ir", "Ir", "Ir", "Sc", "Sc", "Sc", "Sc", "Sc", "Ir", "Ir", "Ir", "Ir", "Ir", "Sc", "Sc", "Sc", "Sc", "Sc", "Ir", "Ir", "Ir", "Ir", "Ir", "Ir", "Ir", "Ir", "Ir", "Ir", "Ir", "Ir", "Ir", "Ir", "Ir", "Sc", "Sc", "Sc", "Sc", "Sc", "Ir", "Ir", "Ir", "Ir", "Ir", "Sc", "Sc", "Sc", "Sc", "Sc"], "cartesian_positions_angstrom": [[-5.949, -5.994, -17.329], [-5.887, -8.503, -17.288], [-10.225, -5.91, -17.296], [-1.547, -0.714, -17.273], [-10.173, -11.109, -17.219], [-5.914, -3.333, -17.244], [-10.249, -8.54, -17.195], [-1.608, -3.372, -17.225], [-5.987, -0.789, -17.223], [-5.945, -11.147, -17.133], [-12.373, -12.294, -16.762], [-3.754, -2.004, -16.916], [-3.761, -7.184, -16.793], [-8.036, -9.788, -16.775], [-8.053, -4.65, -16.802], [-8.144, -1.993, -15.983], [-8.0, -7.203, -15.8], [-3.768, -4.596, -15.763], [-3.752, -9.789, -15.626], [-8.116, -12.487, -15.651], [-5.433, -2.066, -14.854], [-9.787, -9.738, -14.844], [-9.828, -4.673, -14.8], [-5.512, -12.534, -14.778], [-2.332, -2.102, -14.723], [-10.839, -7.159, -14.658], [-11.059, -12.403, -14.503], [-6.77, -10.023, -14.48], [-6.799, -4.41, -14.524], [-5.129, -7.028, -14.339], [-7.843, -1.912, -13.201], [-8.544, -6.318, -12.968], [-4.54, -10.895, -12.817], [-8.825, -11.226, -12.768], [-2.347, -4.2, -12.678], [-2.382, -0.197, -12.639], [-10.925, -9.336, -12.654], [-4.241, -2.291, -12.54], [-6.538, -10.718, -10.919], [-10.136, -6.506, -10.809], [-6.343, -2.118, -10.74], [-6.437, -4.533, -10.005], [-6.533, -8.36, -10.044], [-10.84, -8.802, -10.018], [-2.08, -4.19, -9.96], [-2.163, -0.108, -9.906], [-10.838, -12.731, -9.884], [-4.349, -4.355, -8.44], [-4.449, -8.634, -8.462], [-8.554, -8.695, -8.422], [-8.477, -4.34, -8.395], [-8.721, -12.992, -8.394], [-8.59, -0.008, -8.361], [-8.663, -6.514, -6.884], [-8.648, -2.184, -6.87], [-4.306, -6.5, -6.89], [-4.314, -2.192, -6.883], [-8.637, -10.82, -6.87], [-4.339, -10.78, -6.884], [-6.486, -10.809, -5.35], [-6.486, -6.486, -5.35], [-10.809, -10.809, -5.35], [-2.162, -6.486, -5.35], [-2.162, -2.162, -5.35], [-6.486, -2.162, -5.35], [-6.486, -8.647, -3.822], [-6.486, -4.324, -3.822], [-10.809, -8.647, -3.822], [-2.162, -4.324, -3.822], [-2.162, 0.0, -3.822], [-6.486, 0.0, -3.822], [-4.324, -12.971, -2.293], [-4.324, -8.647, -2.293], [-8.647, -12.971, -2.293], [-8.647, -8.647, -2.293], [-8.647, -4.324, -2.293], [-4.324, -4.324, -2.293], [-4.324, -10.809, -0.764], [-4.324, -6.486, -0.764], [-8.647, -10.809, -0.764], [-8.647, -6.486, -0.764], [-8.647, -2.162, -0.764], [-4.324, -2.162, -0.764], [-6.486, -2.162, 0.764], [-10.809, -10.809, 0.764], [-2.162, -2.162, 0.764], [-6.486, -10.809, 0.764], [-6.486, -6.486, 0.764], [-2.162, -6.486, 0.764], [-6.486, 0.0, 2.293], [-10.809, -8.647, 2.293], [-2.162, 0.0, 2.293], [-6.486, -8.647, 2.293], [-6.486, -4.324, 2.293], [-2.162, -4.324, 2.293], [-4.324, -4.324, 3.822], [-8.647, -12.971, 3.822], [-8.647, -4.324, 3.822], [-4.324, -12.971, 3.822], [-4.324, -8.647, 3.822], [-8.647, -8.647, 3.822], [-4.324, -2.162, 5.35], [-8.647, -10.809, 5.35], [-8.647, -2.162, 5.35], [-4.324, -10.809, 5.35], [-4.324, -6.486, 5.35], [-8.647, -6.486, 5.35], [-10.791, -6.504, 6.915], [-2.148, -2.26, 6.868], [-6.503, -6.546, 6.883], [-6.494, -2.113, 6.842], [-10.807, -10.663, 6.888], [-6.491, -10.812, 6.886], [-2.463, -4.341, 8.374], [-6.505, -4.308, 8.335], [-10.498, -8.622, 8.479], [-6.462, 0.045, 8.381], [-6.41, -12.997, 8.387], [-6.576, -8.701, 8.544], [-4.168, -8.517, 9.491], [-8.867, -4.191, 9.504], [-4.275, -0.208, 9.804], [-12.9, -12.895, 9.942], [-6.361, -4.269, 11.206], [-6.969, -8.762, 11.258], [-4.391, -6.471, 11.224], [-4.14, -2.405, 11.3], [-4.246, -10.707, 11.519], [-8.568, -2.126, 11.552], [-8.791, -5.964, 11.657], [-8.774, -11.247, 11.763], [-10.578, -9.409, 13.261], [-2.007, -4.245, 13.327], [-6.3, -12.194, 13.285], [-6.277, -6.85, 13.408], [-6.203, -1.653, 13.366], [-7.618, -4.344, 13.584], [-7.783, -9.326, 13.545], [-12.223, -12.277, 13.634], [-3.565, -6.902, 13.655], [-3.491, -1.801, 13.749], [-4.838, -9.466, 14.324], [-9.085, -6.898, 14.486], [-4.86, -4.279, 14.515], [-9.099, -1.698, 14.513], [-9.113, -12.055, 14.517], [-6.868, -10.788, 15.596], [-11.284, -10.73, 15.554], [-6.923, -2.939, 15.698], [-2.58, -5.57, 15.668], [-6.876, -5.57, 15.874], [-11.188, -8.159, 15.753], [-2.579, -0.398, 15.769], [-2.575, -2.974, 15.906], [-6.901, -0.367, 15.845], [-6.913, -8.166, 15.774], [-9.03, -9.557, 16.024], [-9.042, -4.315, 16.048], [-4.691, -6.932, 16.142], [-4.715, -1.693, 16.149], [-4.704, -12.078, 16.123], [-9.116, -6.924, 17.57], [-4.792, -4.35, 17.614], [-9.107, -1.746, 17.596], [-9.117, -12.103, 17.592], [-4.776, -9.525, 17.506], [-6.383, -12.053, 18.032], [-10.666, -9.552, 17.985], [-6.381, -6.913, 18.083], [-2.053, -4.383, 18.044], [-6.368, -1.771, 18.08], [-7.694, -9.514, 18.588], [-3.394, -6.955, 18.651], [-7.703, -4.342, 18.633], [-3.389, -1.742, 18.648], [-12.032, -12.125, 18.62], [-1.196, -0.486, 20.066], [-9.836, -10.849, 20.102], [-5.533, -8.279, 20.114], [-9.806, -5.666, 20.118], [-5.514, -3.08, 20.152], [-5.527, -10.829, 20.14], [-9.834, -8.223, 20.079], [-5.533, -5.641, 20.19], [-1.211, -3.053, 20.128], [-5.555, -0.441, 20.148], [-7.669, -12.166, 20.441], [-3.334, -9.531, 20.385], [-7.648, -6.961, 20.515], [-3.328, -4.387, 20.457], [-7.673, -1.791, 20.5], [-7.671, -9.536, 21.802], [-3.363, -6.956, 21.818], [-7.684, -4.368, 21.845], [-3.407, -1.774, 21.781], [-12.039, -12.147, 21.793], [-0.696, -1.775, 22.443], [-9.296, -12.1, 22.426], [-4.895, -9.549, 22.409], [-9.284, -6.952, 22.456], [-4.919, -4.389, 22.478], [-6.285, -12.11, 22.844], [-10.59, -9.55, 22.755], [-6.252, -6.962, 22.937], [-1.938, -4.366, 22.923], [-6.323, -1.762, 22.861]]}}, {"contact_face": "(110)", "contact_strains_percent": [1.8, -4.0], "area_angstrom2": 112.2, "formula": "Ir61Sc36Te55Zn47", "electron_barrier_eV": 1.4, "hole_barrier_eV": 0.56, "interface_energy_J_per_m2": 0.5, "rough_electron_barriers_at_the_semiconductors_upper_and_lower_faces_from_the_field_in_its_middle_eV": [1.07, 1.72], "k_mesh": [4, 2, 1], "largest_force_eV_per_angstrom": 0.103, "relaxation_settled": true, "thickest_mixed_layer_angstrom": 1.1, "contact_atoms": 97, "contact_atoms_over_3.6_angstrom_from_the_semiconductors": 58, "structure_from_the_learned_potential": {"lattice_angstrom": [[8.647, 0.0, 0.0], [0.0, 12.971, 0.0], [-1.24, 4.137, 40.482]], "species": ["Sc", "Sc", "Sc", "Sc", "Ir", "Ir", "Ir", "Sc", "Ir", "Sc", "Ir", "Ir", "Ir", "Ir", "Ir", "Ir", "Ir", "Ir", "Zn", "Te", "Sc", "Zn", "Ir", "Sc", "Sc", "Sc", "Sc", "Te", "Te", "Te", "Te", "Te", "Te", "Zn", "Zn", "Zn", "Zn", "Te", "Te", "Te", "Te", "Te", "Te", "Zn", "Zn", "Zn", "Zn", "Zn", "Zn", "Te", "Te", "Te", "Te", "Te", "Te", "Zn", "Zn", "Zn", "Zn", "Zn", "Zn", "Te", "Te", "Te", "Te", "Te", "Te", "Zn", "Zn", "Zn", "Zn", "Zn", "Zn", "Te", "Te", "Te", "Te", "Te", "Te", "Zn", "Zn", "Zn", "Zn", "Zn", "Zn", "Te", "Te", "Te", "Te", "Te", "Te", "Zn", "Zn", "Zn", "Zn", "Zn", "Zn", "Te", "Te", "Te", "Te", "Te", "Te", "Zn", "Zn", "Zn", "Zn", "Zn", "Zn", "Te", "Te", "Te", "Te", "Te", "Te", "Zn", "Zn", "Zn", "Sc", "Zn", "Zn", "Te", "Te", "Te", "Te", "Te", "Te", "Ir", "Ir", "Ir", "Ir", "Ir", "Ir", "Sc", "Sc", "Sc", "Sc", "Sc", "Sc", "Ir", "Ir", "Ir", "Ir", "Ir", "Ir", "Ir", "Ir", "Ir", "Ir", "Ir", "Ir", "Sc", "Sc", "Sc", "Sc", "Sc", "Sc", "Ir", "Ir", "Ir", "Ir", "Ir", "Ir", "Ir", "Ir", "Ir", "Sc", "Sc", "Sc", "Sc", "Sc", "Sc", "Ir", "Ir", "Ir", "Ir", "Ir", "Ir", "Ir", "Ir", "Ir", "Ir", "Ir", "Ir", "Sc", "Sc", "Sc", "Sc", "Sc", "Sc", "Ir", "Ir", "Ir", "Ir", "Ir", "Ir", "Ir", "Ir", "Ir"], "cartesian_positions_angstrom": [[7.28, 12.497, -17.134], [1.537, 4.946, -17.222], [4.422, 3.788, -17.174], [1.495, 8.14, -17.084], [7.244, 4.377, -17.168], [4.384, 8.711, -17.019], [1.607, 0.055, -17.065], [7.264, 9.267, -17.032], [0.189, 2.353, -17.143], [4.374, 0.539, -16.956], [2.911, 10.821, -16.484], [5.874, 6.627, -16.543], [8.467, 6.406, -15.764], [3.31, 6.666, -15.639], [6.52, 2.006, -15.72], [5.417, 10.789, -15.508], [0.328, 11.115, -15.505], [2.339, 2.28, -15.565], [0.069, 0.78, -15.123], [5.919, 4.587, -14.822], [0.02, 3.783, -14.732], [2.923, 4.47, -14.58], [0.009, 8.672, -14.546], [2.66, 9.071, -14.448], [2.505, 12.465, -14.384], [5.997, 8.245, -14.404], [6.58, 12.564, -13.96], [4.504, 1.637, -14.052], [1.093, 1.798, -12.978], [4.559, 10.67, -12.856], [3.9, 6.716, -12.903], [8.531, 6.502, -12.935], [0.136, 10.699, -12.808], [6.345, 6.356, -11.358], [1.915, 6.456, -11.124], [2.183, 10.896, -11.043], [6.596, 10.801, -10.986], [6.592, 0.195, -10.093], [6.385, 4.146, -10.082], [2.086, 4.192, -9.991], [2.301, 0.175, -9.914], [6.48, 8.526, -9.817], [2.146, 8.658, -9.753], [8.548, 4.309, -8.533], [4.272, 4.323, -8.513], [0.073, 0.041, -8.48], [4.466, 13.001, -8.453], [4.332, 8.633, -8.241], [8.625, 8.635, -8.225], [4.335, 2.181, -6.886], [4.321, 6.429, -6.855], [4.347, 10.852, -6.865], [-0.01, 2.18, -6.893], [-0.011, 6.419, -6.86], [8.639, 10.866, -6.872], [6.486, 10.809, -5.35], [6.486, 2.162, -5.35], [6.486, 6.486, -5.35], [2.162, 10.809, -5.35], [2.162, 2.162, -5.35], [2.162, 6.486, -5.35], [6.486, 12.971, -3.822], [6.486, 4.324, -3.822], [6.486, 8.647, -3.822], [2.162, 12.971, -3.822], [2.162, 4.324, -3.822], [2.162, 8.647, -3.822], [0.0, 8.647, -2.293], [0.0, 0.0, -2.293], [0.0, 4.324, -2.293], [4.324, 8.647, -2.293], [4.324, 0.0, -2.293], [4.324, 4.324, -2.293], [0.0, 10.809, -0.764], [0.0, 2.162, -0.764], [0.0, 6.486, -0.764], [4.324, 10.809, -0.764], [4.324, 2.162, -0.764], [4.324, 6.486, -0.764], [2.162, 6.486, 0.764], [2.162, 10.809, 0.764], [2.162, 2.162, 0.764], [6.486, 6.486, 0.764], [6.486, 10.809, 0.764], [6.486, 2.162, 0.764], [2.162, 8.647, 2.293], [2.162, 12.971, 2.293], [2.162, 4.324, 2.293], [6.486, 8.647, 2.293], [6.486, 12.971, 2.293], [6.486, 4.324, 2.293], [4.324, 4.324, 3.822], [4.324, 8.647, 3.822], [4.324, 0.0, 3.822], [8.647, 4.324, 3.822], [8.647, 8.647, 3.822], [8.647, 0.0, 3.822], [4.324, 6.486, 5.35], [4.324, 10.809, 5.35], [4.324, 2.162, 5.35], [8.647, 6.486, 5.35], [8.647, 10.809, 5.35], [8.647, 2.162, 5.35], [6.486, 2.162, 6.787], [6.479, 6.489, 6.839], [6.501, 10.826, 6.829], [2.153, 2.232, 6.909], [2.176, 6.543, 6.956], [2.166, 10.715, 6.914], [6.284, 0.028, 8.317], [6.496, 4.288, 8.332], [6.478, 8.645, 8.382], [2.22, 8.662, 8.524], [2.22, 0.005, 8.406], [1.87, 4.34, 8.514], [4.211, 4.255, 9.544], [8.554, 13.03, 9.547], [4.41, 9.027, 10.14], [4.303, 12.374, 10.476], [8.094, 4.624, 10.453], [7.327, 8.08, 10.724], [4.223, 2.206, 11.398], [4.887, 6.184, 11.382], [8.252, 1.924, 11.498], [7.1, 11.204, 11.478], [1.267, 6.854, 11.48], [2.089, 10.765, 11.498], [4.606, 10.406, 12.36], [7.45, 6.174, 12.358], [1.956, 2.115, 13.056], [3.347, 12.807, 13.02], [6.204, 8.469, 13.082], [0.305, 4.166, 13.187], [6.207, 3.795, 13.144], [3.293, 8.1, 13.153], [3.023, 4.71, 13.189], [0.462, 12.53, 13.281], [0.22, 9.125, 13.221], [6.037, 0.443, 13.314], [0.838, 6.438, 14.24], [6.57, 10.739, 14.269], [2.724, 10.663, 14.337], [5.588, 6.32, 14.288], [8.473, 1.965, 14.469], [3.886, 1.77, 14.587], [0.323, 10.854, 15.367], [3.224, 6.541, 15.33], [4.466, 4.21, 15.506], [6.176, 2.302, 15.525], [1.644, 8.577, 15.607], [7.363, 12.865, 15.683], [4.613, 12.254, 15.732], [7.522, 4.83, 15.695], [1.737, 3.636, 15.692], [4.617, 9.122, 15.685], [7.497, 8.003, 15.664], [1.765, 0.436, 15.845], [6.83, 10.57, 16.86], [1.107, 6.28, 16.839], [4.058, 2.105, 17.109], [2.375, 10.675, 16.954], [5.299, 6.324, 16.87], [8.197, 1.916, 17.059], [4.638, 10.882, 18.206], [7.572, 6.623, 18.126], [1.783, 2.269, 18.25], [6.028, 0.461, 18.326], [0.27, 9.137, 18.227], [3.166, 4.784, 18.225], [0.246, 12.289, 18.308], [3.148, 7.987, 18.186], [6.059, 3.642, 18.296], [3.034, 12.901, 18.275], [5.871, 8.537, 18.239], [0.156, 4.248, 18.231], [2.459, 10.701, 19.579], [5.435, 6.18, 19.466], [8.241, 2.101, 19.672], [6.809, 10.633, 19.53], [0.995, 6.297, 19.577], [3.817, 1.875, 19.767], [0.305, 10.86, 20.944], [3.275, 6.634, 20.681], [6.039, 2.18, 20.966], [1.691, 0.473, 20.934], [4.587, 9.142, 20.793], [7.52, 4.774, 20.826], [4.564, 12.283, 20.922], [7.473, 7.969, 20.762], [1.732, 3.663, 20.899], [7.361, 12.893, 20.835], [1.605, 8.568, 20.782], [4.442, 4.215, 20.845], [6.632, 10.715, 22.157], [1.208, 6.298, 22.207], [3.793, 2.134, 22.382], [2.55, 10.607, 22.25], [5.358, 6.263, 22.123], [8.269, 1.948, 22.328]]}, "structure_relaxed_in_r2scan": {"lattice_angstrom": [[8.647, 0.0, 0.0], [0.0, 12.971, 0.0], [-1.104, 4.184, 40.646]], "species": ["Sc", "Sc", "Sc", "Sc", "Ir", "Ir", "Ir", "Sc", "Ir", "Sc", "Ir", "Ir", "Ir", "Ir", "Ir", "Ir", "Ir", "Ir", "Zn", "Te", "Sc", "Zn", "Ir", "Sc", "Sc", "Sc", "Sc", "Te", "Te", "Te", "Te", "Te", "Te", "Zn", "Zn", "Zn", "Zn", "Te", "Te", "Te", "Te", "Te", "Te", "Zn", "Zn", "Zn", "Zn", "Zn", "Zn", "Te", "Te", "Te", "Te", "Te", "Te", "Zn", "Zn", "Zn", "Zn", "Zn", "Zn", "Te", "Te", "Te", "Te", "Te", "Te", "Zn", "Zn", "Zn", "Zn", "Zn", "Zn", "Te", "Te", "Te", "Te", "Te", "Te", "Zn", "Zn", "Zn", "Zn", "Zn", "Zn", "Te", "Te", "Te", "Te", "Te", "Te", "Zn", "Zn", "Zn", "Zn", "Zn", "Zn", "Te", "Te", "Te", "Te", "Te", "Te", "Zn", "Zn", "Zn", "Zn", "Zn", "Zn", "Te", "Te", "Te", "Te", "Te", "Te", "Zn", "Zn", "Zn", "Sc", "Zn", "Zn", "Te", "Te", "Te", "Te", "Te", "Te", "Ir", "Ir", "Ir", "Ir", "Ir", "Ir", "Sc", "Sc", "Sc", "Sc", "Sc", "Sc", "Ir", "Ir", "Ir", "Ir", "Ir", "Ir", "Ir", "Ir", "Ir", "Ir", "Ir", "Ir", "Sc", "Sc", "Sc", "Sc", "Sc", "Sc", "Ir", "Ir", "Ir", "Ir", "Ir", "Ir", "Ir", "Ir", "Ir", "Sc", "Sc", "Sc", "Sc", "Sc", "Sc", "Ir", "Ir", "Ir", "Ir", "Ir", "Ir", "Ir", "Ir", "Ir", "Ir", "Ir", "Ir", "Sc", "Sc", "Sc", "Sc", "Sc", "Sc", "Ir", "Ir", "Ir", "Ir", "Ir", "Ir", "Ir", "Ir", "Ir"], "cartesian_positions_angstrom": [[7.278, 12.488, -17.194], [1.559, 4.943, -17.268], [4.454, 3.771, -17.236], [1.486, 8.105, -17.164], [7.222, 4.384, -17.21], [4.387, 8.738, -17.067], [1.603, 0.085, -17.112], [7.279, 9.274, -17.074], [0.192, 2.392, -17.111], [4.388, 0.549, -16.975], [2.881, 10.811, -16.522], [5.858, 6.631, -16.589], [8.453, 6.438, -15.851], [3.322, 6.704, -15.67], [6.476, 1.934, -15.749], [5.38, 10.782, -15.571], [0.297, 11.108, -15.56], [2.349, 2.272, -15.562], [0.058, 0.754, -15.146], [5.938, 4.556, -14.841], [0.06, 3.872, -14.757], [3.026, 4.457, -14.594], [0.036, 8.661, -14.631], [2.674, 9.041, -14.509], [2.504, 12.455, -14.407], [5.964, 8.177, -14.475], [6.547, 12.495, -14.036], [4.527, 1.631, -13.992], [1.038, 1.829, -13.017], [4.568, 10.617, -12.899], [3.858, 6.674, -12.932], [8.516, 6.506, -12.98], [0.153, 10.684, -12.865], [6.362, 6.385, -11.362], [1.867, 6.45, -11.128], [2.149, 10.884, -11.016], [6.607, 10.811, -11.007], [6.586, 0.194, -10.086], [6.383, 4.166, -10.096], [2.081, 4.174, -10.01], [2.302, 0.178, -9.93], [6.478, 8.546, -9.817], [2.138, 8.643, -9.751], [8.546, 4.31, -8.549], [4.267, 4.328, -8.531], [0.074, 0.04, -8.492], [4.461, 12.994, -8.453], [4.334, 8.632, -8.24], [8.617, 8.635, -8.214], [4.336, 2.185, -6.89], [4.321, 6.424, -6.855], [4.347, 10.851, -6.861], [-0.009, 2.18, -6.895], [-0.012, 6.412, -6.857], [8.638, 10.871, -6.867], [6.486, 10.809, -5.35], [6.486, 2.162, -5.35], [6.486, 6.486, -5.35], [2.162, 10.809, -5.35], [2.162, 2.162, -5.35], [2.162, 6.486, -5.35], [6.486, 12.971, -3.822], [6.486, 4.324, -3.822], [6.486, 8.647, -3.822], [2.162, 12.971, -3.822], [2.162, 4.324, -3.822], [2.162, 8.647, -3.822], [0.0, 8.647, -2.293], [0.0, 0.0, -2.293], [0.0, 4.324, -2.293], [4.324, 8.647, -2.293], [4.324, 0.0, -2.293], [4.324, 4.324, -2.293], [0.0, 10.809, -0.764], [0.0, 2.162, -0.764], [0.0, 6.486, -0.764], [4.324, 10.809, -0.764], [4.324, 2.162, -0.764], [4.324, 6.486, -0.764], [2.162, 6.486, 0.764], [2.162, 10.809, 0.764], [2.162, 2.162, 0.764], [6.486, 6.486, 0.764], [6.486, 10.809, 0.764], [6.486, 2.162, 0.764], [2.162, 8.647, 2.293], [2.162, 12.971, 2.293], [2.162, 4.324, 2.293], [6.486, 8.647, 2.293], [6.486, 12.971, 2.293], [6.486, 4.324, 2.293], [4.324, 4.324, 3.822], [4.324, 8.647, 3.822], [4.324, 0.0, 3.822], [8.647, 4.324, 3.822], [8.647, 8.647, 3.822], [8.647, 0.0, 3.822], [4.324, 6.486, 5.35], [4.324, 10.809, 5.35], [4.324, 2.162, 5.35], [8.647, 6.486, 5.35], [8.647, 10.809, 5.35], [8.647, 2.162, 5.35], [6.478, 2.128, 6.807], [6.476, 6.483, 6.845], [6.498, 10.8, 6.836], [2.167, 2.289, 6.892], [2.182, 6.562, 6.954], [2.17, 10.671, 6.9], [6.231, -0.018, 8.353], [6.565, 4.273, 8.352], [6.418, 8.635, 8.402], [2.165, 8.657, 8.546], [2.227, 0.014, 8.344], [1.912, 4.364, 8.515], [4.261, 4.325, 9.524], [8.561, 13.238, 9.376], [4.373, 9.056, 10.162], [4.155, 12.483, 10.547], [8.064, 4.598, 10.563], [7.491, 8.114, 10.67], [4.27, 2.302, 11.496], [5.024, 6.224, 11.419], [8.261, 1.835, 11.493], [7.15, 10.98, 11.518], [1.46, 6.69, 11.558], [2.102, 10.69, 11.543], [4.657, 10.506, 12.378], [7.579, 6.299, 12.373], [1.871, 2.016, 13.081], [3.417, 12.846, 13.095], [6.274, 8.528, 13.164], [0.375, 4.205, 13.206], [6.323, 3.797, 13.284], [3.47, 8.113, 13.197], [3.11, 4.69, 13.201], [0.507, 12.491, 13.317], [0.28, 9.05, 13.224], [6.07, 0.44, 13.347], [0.846, 6.408, 14.403], [6.6, 10.824, 14.351], [2.862, 10.772, 14.437], [5.766, 6.356, 14.384], [8.541, 2.167, 14.646], [3.865, 1.91, 14.601], [0.407, 10.706, 15.366], [3.308, 6.398, 15.291], [4.712, 4.218, 15.604], [6.189, 2.09, 15.646], [1.9, 8.569, 15.6], [7.653, 12.889, 15.702], [4.728, 12.302, 15.852], [7.642, 4.811, 15.823], [1.876, 3.679, 15.851], [4.764, 9.174, 15.755], [7.622, 7.97, 15.749], [1.862, 0.482, 15.927], [7.011, 10.734, 16.996], [1.319, 6.426, 17.011], [4.094, 2.229, 17.189], [2.418, 10.681, 17.064], [5.31, 6.356, 16.989], [8.218, 1.962, 17.226], [4.724, 10.628, 18.191], [7.648, 6.363, 18.083], [1.832, 1.993, 18.386], [6.185, 0.463, 18.438], [0.451, 9.141, 18.29], [3.333, 4.827, 18.349], [0.387, 12.298, 18.419], [3.327, 7.982, 18.262], [6.16, 3.675, 18.438], [3.352, 12.862, 18.323], [6.226, 8.526, 18.309], [0.477, 4.238, 18.319], [2.613, 10.795, 19.715], [5.606, 6.37, 19.636], [8.364, 2.276, 19.856], [6.931, 10.693, 19.609], [1.065, 6.406, 19.687], [3.995, 1.945, 19.81], [0.412, 10.719, 21.024], [3.364, 6.452, 20.793], [6.152, 2.048, 21.121], [1.85, 0.503, 21.004], [4.773, 9.144, 20.86], [7.72, 4.845, 20.956], [4.712, 12.294, 21.032], [7.654, 8.006, 20.868], [1.892, 3.699, 21.036], [7.607, 12.908, 20.96], [1.884, 8.581, 20.883], [4.71, 4.233, 20.934], [6.734, 10.744, 22.228], [1.337, 6.42, 22.356], [3.891, 2.173, 22.446], [2.682, 10.718, 22.358], [5.569, 6.321, 22.21], [8.425, 2.001, 22.45]]}}], "notes_on_the_results": {"notes": ["in cells 1 and 2 the two interfaces together are rich in the semiconductor's anions, as the search could choose among a face's endings and add atoms; a real contact with fewer to draw on could have another barrier", "the search could add or remove atoms at the chemical potentials given, as if from a reservoir, and the interface energy includes what that gained; had the two crystals been their only source, with pure elements left over, the same cells would give 1.39 J/m², or less if those elements reacted in turn", "the calculated gap is 0.2 to 0.4 eV narrower than the measured one"]}, "run_times": ["structure search with the learned potential PET-MAD, 2 runs (199 to 206 atoms): 1,112 to 1,202 s each on 16 vCPUs (AMD EPYC).", "r²SCAN relaxation in our DFT code, 2 runs (199 to 206 atoms): 599 to 1,264 s each on 60 vCPUs (AMD EPYC).", "r²SCAN single point in our DFT code (206 atoms): 472 s on 60 vCPUs (AMD EPYC).", "r²SCAN single point in our DFT code (199 atoms): 282 s on 60 vCPUs (AMD EPYC)."]}